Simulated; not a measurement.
{"formula": "Bi2S3", "space_group": "Pnma", "property": "point defect", "of": {"defect": "S on Bi's site", "site": ["Bi", "4c", 0.0133, 0.25, 0.1743]}, "method": {"name": "DD-RSH-CAM supercell at one k-point, with the atoms held where r²SCAN+rVV10 left them after a search in PBEsol, and corrected for its size", "program": "VASP 6.6.1, with our DFT code for the band gap and the permittivities, and pydefect 0.10.1 for the correction", "known_error": "This sort of defect wasn't checked systematically, but donors' levels deeper than 0.1 eV were 0.4 eV from measured ones on average, and anion vacancies' 0.2 eV."}, "notes": ["VASP then ran DD-RSH-CAM on four of the defect's structures and on the perfect cell, with the atoms held. Those are the states that were stable in r²SCAN or might become so, and the hybrid hasn't tested any other charge. The valence-band top is the perfect cell's highest level, moved by r²SCAN's step from its k-point to the true top, and the gap of 1.9 eV is DD-RSH-CAM's by our DFT code. These values leave out spin–orbit coupling, which narrows the ground state's gap by 0.47 eV. DD-RSH-CAM's share of exact exchange falls from 100% at short range to 8% at long range, which is the inverse of the crystal's electronic permittivity, and is half way between at 0.4 Å.", "The remaining notes are on the crystal's structure and ground state.", "Without spin–orbit coupling, the gap in r²SCAN+rVV10 of a compound of Pb, Bi or Po can be far wider than the real one, as it is in PbTe and Bi₂Te₃.", "With spin–orbit coupling a gap in r²SCAN+rVV10 is usually too narrow, so it needn't be nearer the real one than the gap without."], "caution": "Some of these results are doubtful; see the notes after them.", "structure": {"cell": {"a": 11.361, "b": 3.987, "c": 11.076}, "sites": [["Bi", "4c", 0.0133, 0.25, 0.1743], ["Bi", "4c", 0.3393, 0.25, 0.9672], ["S", "4c", 0.0491, 0.25, 0.6286], ["S", "4c", 0.2141, 0.25, 0.3067], ["S", "4c", 0.3784, 0.25, 0.5572]], "relaxed_in": "r²SCAN+rVV10", "starting_structure": "a measured one from the Crystallography Open Database"}, "values": {"host_band_gap_eV": 1.93, "stable_charges": [1, -1], "transition_levels": [{"charges": "+1/-1", "above_valence_band_eV": 1.05, "below_conduction_band_eV": 0.88}]}, "ground_state": {"method": "r²SCAN+rVV10", "program": "our DFT code", "energy_above_hull_meV_per_atom": 0, "magnetic_order": "none"}, "notes_on_the_results": {"notes": ["Charges from +1 to −1 were calculated, in a supercell of 60 atoms whose images lie 11.1 Å apart. There, at one mean-value k-point, away from Γ, VASP relaxed ten defect structures with PBEsol, and then, with r²SCAN+rVV10, the best at each charge that the defect held. A relaxation stops, often at its first step in the second functional, once it is predicted to gain under 4 meV more in the first or 8 meV in the second, and that gain is counted. One that runs out of steps may have up to 50 meV left. The size correction (after Kumagai and Oba) uses a static permittivity of 19 to 95 by axis. Of two sites it is on the one that is lowest at a charge of +1, by 0.04 eV in PBEsol. Its other charges were started only there, and on another site its levels may differ.", "As the Fermi level rises through the gap, the defect's charge goes from +1 to −1. (+1/−1) lies 1.05 eV above the valence-band top and 0.88 eV below the conduction-band bottom. It takes more than one electron at once (negative U), and there the charge 0 lies 0.27 eV higher.", "Counting from the valence-band top, the study from r²SCAN+rVV10's energies, in HSE06's gap of 2.0 eV, has (+1/−1) at 0.95 eV. That puts (+1/−1) 1.04 eV below HSE06's conduction-band bottom.", "At a charge of +1, it has 3 S at 2.07 to 2.10 Å, where Bi had 6 S at 2.68 to 3.04 Å, and lies 0.7 Å off the site. At a charge of −1, it has 2 S at 2.06 to 2.09 Å, where Bi had 6 S at 2.68 to 3.04 Å, and lies 1.2 Å off the site.", "Places off the site weren't searched at a charge of +1, and so small an ion may lie lower at one. Only the nearest neighbours are listed, so longer bonds may be left out.", "The remaining notes are on the crystal's structure and ground state.", "Only estimates put some other structures of this formula higher, so one may still be lower. They rest partly on a stored DFT result in ABINIT's r²SCAN, shifted by a fit to the scale of our DFT code's r²SCAN+rVV10, and partly on a structure that a learned potential relaxed, and DFT didn't."]}, "run_times": {"this_property": ["Our DFT code, r²SCAN DFPT permittivity and Born charges with their ground state (20 atoms, 32 k-points, 108-point k-mesh for the density and further k-points of its own for the field's response): 3.1 min on 16 vCPUs (AMD EPYC).", "Our DFT code, RPA@r²SCAN dielectric matrix at one q-point with its ground state (20 atoms, 2 k-points, 2,093 empty bands, 100 eV screening cutoff): 86 s on 16 vCPUs (AMD EPYC).", "Our DFT code, DD-RSH-CAM single point (20 atoms, 24 k-points): 59 s on 32 vCPUs (AMD EPYC).", "Our DFT code, DD-RSH-CAM's screened stand-in single point with band energies (20 atoms, 24 k-points, bands at 5 k-points): 2.9 min on 32 vCPUs (AMD EPYC).", "Our DFT code, r²SCAN single point, 2 runs (20 atoms): 8 s (20 k-points) and 15 s (90 k-points) on 4 vCPUs (AMD EPYC).", "Our DFT code, r²SCAN single point with band energies, 3 runs (20 atoms, 20 k-points): from 5 s (bands at 22 k-points) to 7 s (bands at 44 k-points) on 16 vCPUs (AMD EPYC), summing to 19 s.", "Our DFT code, r²SCAN single point with band energies, 3 runs (20 atoms): from 9 s (20 k-points, bands at 10 k-points) to 18 s (48 k-points, bands at 4 k-points) on 4 vCPUs (AMD EPYC), summing to 36 s.", "Our DFT code, HSE06 single point with band energies (20 atoms, 24 k-points, bands at 5 k-points): 73 s on 32 vCPUs (AMD EPYC).", "Our DFT code, r²SCAN DFPT Γ-point phonons, permittivity and Born charges with their ground state (20 atoms, 32 k-points, 108-point k-mesh for the density and further k-points of its own for the field's response): 1.8 min on 16 vCPUs (AMD EPYC).", "pydefect, finite-size charge corrections, 16 runs: 2 to 4 s each on 4 vCPUs, summing to 36 s.", "Its runs, timed or not, include those on the perfect crystal, and the semilocal search for the defect's structures."]}}